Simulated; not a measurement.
{"formula": "Ta3N5", "space_group": "Cmcm", "property": "relaxed structure and ground state", "method": {"name": "r²SCAN-L", "program": "VASP 6.6.1", "in_general": "The crystal is relaxed with density functional theory in VASP, a plane-wave PAW code, using r²SCAN-L, a meta-GGA functional that takes the density's Laplacian in place of the orbitals' kinetic energy, with spin. DFT starts from a learned potential's guess (PET-MAD or PET-OMat) where that lies near the starting structure, and from the starting structure too where the guess goes far. A few collinear magnetic orders are tried wherever a moment survives, and the relaxation keeps the starting symmetry unless such an order lowers it. All this is at 0 K, for perfectly ordered crystals, without zero-point energy, spin–orbit coupling, a Hubbard U or long-range dispersion forces. VASP gives the energies, forces and stresses, and our own optimiser moves the atoms and the cell, with the stress corrected for the finite cutoff. With moments it converges badly in VASP at these settings. In our tests on 16 small magnets a tenth of its runs failed, and only four crystals had a result after four or more hours on 16 CPUs. Four elements that it doesn't take here converged in it to energies that seem too low by over 0.1 eV per atom, and a compound could do the same.", "caveats": ["In our tests this functional took one or more elements, which it isn't run on, to energies that seem too low by over 0.1 eV per atom. A compound could do the same."]}, "values": {"volume_Å3_per_atom": 12.9, "density_g_per_cm3": 9.86, "formation_energy_eV_per_atom": -1.2, "band_gap_eV": 1.43, "least_direct_gap_eV": 1.66, "magnetic_order": "none"}, "structure": {"cell": {"a": 3.886, "b": 10.293, "c": 10.322}, "sites": [["Ta", "4c", 0, 0.1967, 0.25], ["Ta", "8f", 0, 0.1334, 0.5601], ["N", "4c", 0, 0.7631, 0.25], ["N", "8f", 0, 0.047, 0.1189], ["N", "8f", 0, 0.3081, 0.0739]], "relaxed_in": "r²SCAN-L", "starting_structure": "a measured one from the Crystallography Open Database", "before_relaxation": {"space_group": "Cmcm", "cell": {"a": 3.886, "b": 10.212, "c": 10.262}, "sites": [["Ta", "4c", 0, 0.1971, 0.25], ["Ta", "8f", 0, 0.1346, 0.5591], ["N", "4c", 0, 0.7632, 0.25], ["N", "8f", 0, 0.047, 0.1195], ["N", "8f", 0, 0.3086, 0.0738]]}}, "measured": ["Measured at 16 K: a = 3.886 Å, b = 10.212 Å and c = 10.262 Å (Acta Crystallographica C 47, 2291, 1991; COD 1005006). The relaxed volume is 1.4% larger. In the measured cell, the relaxed fractional coordinates put every atom within 0.02 Å of its measured place."], "notes_on_the_results": {"notes": ["Relaxed Ta₃N₅: space group Cmcm, 16 atoms in the primitive cell, 12.90 Å³ per atom, 9.86 g/cm³", "Neighbours: Ta1 has 6 N (2 at 2.05, 2 at 2.06 and 2 at 2.15 Å) and 6 Ta at 3.27 Å. Ta2 has 6 N at 1.95 to 2.27 Å and 6 Ta (1 at 3.01, 3 at 3.27 and 2 at 3.33 Å). N1 has 4 Ta (2 at 2.06 and 2 at 2.23 Å). N2 has 3 Ta (1 at 1.95 and 2 at 2.05 Å). N3 has 4 Ta (2 at 2.04, 1 at 2.15 and 1 at 2.27 Å).", "Formation energy: −1.200 eV per atom, from bcc Ta (space group Im-3m) and N₂ molecules.", "Magnetism: no moments survive from a start with parallel spins.", "Band gap (r²SCAN-L): 1.43 eV, indirect, from a point near k = (0.29, 0, 0) to the zone-boundary point k = (0, 1, 0). The least direct gap is 1.66 eV, at a point near k = (0, 0.5, 0). Here k is in the reciprocal axes of the conventional cell."]}, "run_times": {"this_calculation": ["VASP, r²SCAN-L single point (16 atoms, 24 k-points, spin-polarised, light settings): 13 min on 4 vCPUs (AMD EPYC).", "VASP, r²SCAN-L single point (16 atoms, 96 k-points): 3.5 min on 16 vCPUs (AMD EPYC).", "The learned potential PET-OMat, finite-difference Hessian to precondition DFT's relaxation (16 atoms): 5 s on 4 vCPUs (AMD EPYC).", "VASP, r²SCAN-L relaxation (16 atoms, 24 k-points, 4 steps): 5.9 min on 16 vCPUs (AMD EPYC).", "VASP, r²SCAN-L single point with band energies, with its SCF unconverged, 2 runs (16 atoms): 3.4 min (48 k-points) and 6.3 min (96 k-points) on 16 vCPUs (AMD EPYC).", "VASP, check of an input that wasn't run, unfinished: 1 s on 16 vCPUs (AMD EPYC).", "VASP, r²SCAN-L single point with band energies (16 atoms, 96 k-points, bands at 109 k-points): 9.9 min on 16 vCPUs (AMD EPYC).", "Together these used 8.6 vCPU-hours."]}}